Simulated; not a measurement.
{"formula": "ZnS2O6·6H2O", "space_group": "P-1", "property": "effective masses", "method": {"name": "r²SCAN+rVV10 without spin–orbit coupling or phonons, as the bare bands' conductivity masses, averaged over each edge's carriers at 300 K", "program": "The DFT code and BoltzTraP2 26.3.1"}, "notes": ["A carrier's mass is the harmonic mean over directions.", "The distance to the next band is the least at one k-point, among the states within 0.1 eV of the edge.", "Coordinates of k are in the reciprocal axes of the conventional cell.", "The remaining notes are on the crystal's structure and ground state.", "In a crystal of molecules, the gap in r²SCAN+rVV10 was typically 35 to 45% narrower than by G₀W₀ in our tests."], "caution": "Some of these results are doubtful; see the notes after them.", "structure": {"cell": {"a": 6.299, "b": 6.761, "c": 6.663, "alpha": 101.69, "beta": 94.69, "gamma": 95.03}, "sites": [["Zn", "1a", 0, 0, 0], ["H", "2i", 0.075, 0.4121, 0.1732], ["H", "2i", 0.1919, 0.8467, 0.301], ["H", "2i", 0.1709, 0.6652, 0.8417], ["H", "2i", 0.193, 0.0797, 0.3963], ["H", "2i", 0.2977, 0.1402, 0.8044], ["H", "2i", 0.4017, 0.156, 0.0277], ["S", "2i", 0.5057, 0.5461, 0.3547], ["O", "2i", 0.0354, 0.6956, 0.8953], ["O", "2i", 0.123, 0.9679, 0.2899], ["O", "2i", 0.2919, 0.6023, 0.3065], ["O", "2i", 0.3031, 0.0695, 0.9183], ["O", "2i", 0.3248, 0.285, 0.6048], ["O", "2i", 0.4421, 0.6333, 0.7871]], "relaxed_in": "r²SCAN+rVV10", "starting_structure": "a calculated one from the Materials Project"}, "values": {"electron_mass_mₑ": 0.94, "electron_masses_by_direction_mₑ": {"at 3° from the normal to the bc plane": 0.7, "at 14° from the normal to the ac plane": 0.74, "at 10° from c": 2.5}, "electron_density_of_states_mass_mₑ": 1.6, "effective_density_of_conduction_states_at_300_K_per_cm3": 5.1e+19, "conduction_bottom_at": "near k = (0.02, 0.12, −0.25)", "distance_to_the_next_conduction_band_eV": 0.64, "hole_mass_mₑ": 8.9, "hole_masses_by_direction_mₑ": {"at 4° from a": 4.8, "at 12° from b": 9.6, "at 10° from the normal to the ab plane": 43}, "hole_density_of_states_mass_mₑ": 12, "effective_density_of_valence_states_at_300_K_per_cm3": 1.1e+21, "valence_top_at": "near k = (0.46, 0.43, −0.23)", "distance_to_the_next_valence_band_eV": 0.11}, "ground_state": {"method": "r²SCAN+rVV10", "program": "dft", "energy_above_hull_meV_per_atom": 34, "magnetic_order": "none"}, "notes_on_the_results": {"notes": ["HSE06 puts the valence top at zone-boundary point k = (0, 0.5, −0.5), so the holes' masses may differ from these."], "on_the_method": {"known_error": "We have no test on crystals of molecules or on bands as narrow as its holes', whose masses depend strongly on the functional, and whose real carriers often hop as small polarons."}}, "run_times": {"this_property": ["r²SCAN+rVV10 single point with band energies, 6 runs (27 atoms, 36 k-points): from 5 s (bands at 2 k-points) to 19 s (bands at 320 k-points) on 16 vCPUs (AMD EPYC), summing to 73 s.", "BoltzTraP2, band interpolation and Boltzmann transport (27 atoms, 5 bands, 618 irreducible k-points): 7 s on 4 vCPUs (Intel Xeon).", "Together these used 20 vCPU-minutes."]}}